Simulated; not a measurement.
{"formula": "Y3Bi2Te", "space_group": "Immm", "property": "orbital make-up of the electronic states", "method": {"name": "r²SCAN+rVV10, with Löwdin's projections of the states", "program": "our DFT code", "known_error": "In our tests on 61 crystals, our DFT code and VASP agreed within 0.05 eV on a centre and 1 point on a share nine times in ten, but another choice of orbitals often changes a share by 10 to 60% of itself, and typically moves a centre by 0.1 eV, or by 0.3 for an early metal's d and 0.7 for a metal's p."}, "notes": ["Our DFT code projects the states on free atoms' orbitals, made orthogonal by Löwdin's method, and our own script averages over energy, so counts and shares are approximate.", "A shell's centre is the mean energy of the middle 80% of its filled states, over all its element's atoms, and its marks are the means around their 10% and 90% points. Its count includes its share of the bonds, so a formally empty shell has one too.", "Energies are from the Fermi level, and states are counted down to −17 eV. A shell may have gaps between its marks, so its centre is a mean and needn't be a level. Weight in a distant band can pull a mark far out, and the centre too.", "Densities of states are of both spins, and are converged to about 5%, except beside narrow peaks and in dips. Those at the Fermi level are averaged over about 0.1 eV, so beside a steep edge they take in its tail.", "The rest of the states lies in shells that aren't named, such as most elements' outer s, or in no orbital, as between the atoms. Most metals' empty p shells aren't projected on, so their neighbours' counts and shares take in part of that weight.", "The d shell of Y is wide enough to take in part of the neighbours' states, so its weight in the filled states and at the Fermi level can be too high.", "These states are calculated without spin–orbit coupling, which would split Bi 6p and Te 5p."], "values": {"filled_shells": {"Y 4d": {"electrons_per_atom": 2.0, "centre_eV": null, "lower_mark_eV": null, "upper_mark_eV": -0.8}, "Bi 6s": {"electrons_per_atom": 1.6, "centre_eV": -11.49, "lower_mark_eV": -11.8, "upper_mark_eV": -11.1}, "Bi 6p": {"electrons_per_atom": 3.9, "centre_eV": -2.92, "lower_mark_eV": -4.5, "upper_mark_eV": -1.9}, "Te 5s": {"electrons_per_atom": 1.6, "centre_eV": -12.77, "lower_mark_eV": -13.0, "upper_mark_eV": -12.3}, "Te 5p": {"electrons_per_atom": 4.6, "centre_eV": -4.47, "lower_mark_eV": -5.3, "upper_mark_eV": -3.0}}, "states_at_the_fermi_level_per_eV_per_atom": 0.32, "mean_states_per_eV_per_atom_in_ranges_from_the_fermi_level": {"−1.5 to 0 eV": 0.14, "−0.3 to 0 eV": 0.25, "0 to 0.3 eV": 0.38, "0 to 1.5 eV": 0.71}, "shares_at_the_fermi_level_percent": {"Y 4d": 82, "Bi 6p": 9, "Te 5p": 3, "the rest": 6}, "states_at_the_fermi_level_per_eV_per_atom_of_its_element": {"Y 4d": 0.52, "Bi 6s": 0.003, "Bi 6p": 0.087, "Te 5s": 0.003, "Te 5p": 0.054}}, "structure": {"cell": {"a": 4.42, "b": 6.24, "c": 13.238}, "sites": [["Y", "2a", 0, 0, 0], ["Y", "4i", 0, 0, 0.331], ["Bi", "4j", 0.5, 0, 0.166], ["Te", "2d", 0.5, 0, 0.5]], "relaxed_in": "r²SCAN+rVV10", "starting_structure": "a calculated one from the Open Quantum Materials Database"}, "ground_state": {"method": "r²SCAN+rVV10", "program": "our DFT code", "energy_above_hull_meV_per_atom": 0, "magnetic_order": "none"}, "notes_on_the_results": {"notes": ["Part of Y 4d lies far down, among the s bands, which pull its lower mark down to −8.7 eV, and can pull its centre too, which comes out at −3.15 eV, so neither is given as a value.", "Within 1.5 eV of the Fermi level the density of states, per eV and atom and averaged over about 0.1 eV, is highest (1.19) at the upper end of that range. Within 1.5 eV of the Fermi level it is lowest (0.068) at −1.15 eV."]}, "run_times": {"this_property": ["Our DFT code, r²SCAN+rVV10 single point with density of states (6 atoms, 9×9×9 k-mesh, 16×16×16 k-mesh for the density of states): 39 s on 16 vCPUs (AMD EPYC)."]}}